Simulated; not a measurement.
{"formula": "LaCuSe2", "space_group": "P2_1/c", "property": "point defect", "of": {"defect": "Zr on La's site"}, "method": {"name": "HSE06 supercell at one k-point, with the atoms held where r²SCAN left them after a search in PBEsol, and corrected for its size", "program": "VASP 6.6.1, with our DFT code for the band gap and the permittivities, our DFT code for the step to the valence-band top, and pydefect 0.10.1 for the correction", "known_error": "Twenty donors' levels were 0.13 eV from measured ones on average, but the eight deeper than 0.1 eV were 0.3 off and the worst 1.2. Any check of this hybrid's levels against measurement, here or in the notes, used r²SCAN's step from the supercell's highest filled level to the valence-band top. None was repeated with the hybrid's own step, which is used here. That step is calculated in our DFT code, and is taken to be the same in VASP."}, "notes": ["Charges from +1 to −1 were calculated, in a supercell of 48 atoms whose images lie 10.2 Å apart. There, at one mean-value k-point, away from Γ, VASP relaxed eleven defect structures with PBEsol, and then, with r²SCAN, the best at each charge that the defect held. A relaxation stops, often at its first step in the second functional, once it is predicted to gain under 4 meV more in the first or 8 meV in the second, and that gain is counted. One that runs out of steps may have up to 50 meV left. The size correction (after Kumagai and Oba) uses a static permittivity of 17 to 21 by axis.", "Where Zr has a partly filled d or f shell, its levels are less sure, since its structures and spins come from semilocal functionals, and a hybrid too can misplace such a shell. Much of the conduction-band bottom lies on La, whose 4f levels r²SCAN misplaces, so the defect's levels are less sure than usual.", "Only the nearest neighbours are listed, so longer bonds may be left out.", "The remaining notes are on the crystal's structure and ground state.", "r²SCAN puts Cu's and Ag's filled d levels too high, so such a compound's gap is typically 0.6 to 1.1 eV too narrow, and can close."], "values": {"host_band_gap_eV": 1.72, "stable_charges": [1, 0], "further_charges_may_be_stable": true, "transition_levels": [{"charges": "+1/0", "above_valence_band_eV": 1.29, "below_conduction_band_eV": 0.43}]}, "structure": {"cell": {"a": 6.853, "b": 7.596, "c": 7.24, "beta": 97.26}, "sites": [["La", "4e", 0.191, 0.0503, 0.2999], ["Cu", "4e", 0.4314, 0.6571, 0.452], ["Se", "4e", 0.0901, 0.7249, 0.4985], ["Se", "4e", 0.4088, 0.1144, 0.7229]], "relaxed_in": "r²SCAN", "starting_structure": "a measured one from the Crystallography Open Database"}, "ground_state": {"method": "r²SCAN", "program": "our DFT code", "energy_above_hull_meV_per_atom": 0, "magnetic_order": "none"}, "notes_on_the_results": {"notes": ["VASP then ran HSE06 on four of the defect's structures and on the perfect cell, with the atoms held. Those are the states that were stable in r²SCAN or might become so, with any other spin that lay lowest in PBEsol but that neither of the two could hold, and the hybrid hasn't tested any other charge. The valence-band top is the perfect cell's highest level, moved by HSE06's own step from its k-point to the true top, and the gap of 1.7 eV is HSE06's by our DFT code. The step from the perfect cell's highest filled level to the valence-band top is 0.34 eV, by two HSE06 runs in our DFT code on r²SCAN's structures: the perfect supercell at its one k-point, and the crystal's own cell on a k-mesh. Having only one k-point shifts that level, usually downwards through the exact exchange, and counting the step from it cancels that error.", "As the Fermi level rises through the gap, the defect's charge goes from +1 to 0. (+1/0) lies 1.29 eV above the valence-band top and 0.43 eV below the conduction-band bottom. No negative state was found to be stable in the gap (but no starting structure put a second electron into the first one's distortion).", "Counting from the valence-band top, the study from r²SCAN's energies, in the same gap, has (+1/0) at 1.35 eV. That study's energy at a charge of 0 isn't plain r²SCAN's, whose self-interaction tends to spread a carrier. The trapped electron's energy is taken from its orbital, as calculated in the same structure without that carrier. Not all of that study's levels are settled.", "At a charge of +1, it has 7 Se at 2.75 to 3.46 Å and 3 Cu at 3.35 to 3.44 Å, where La had 7 Se at 2.98 to 3.27 Å and 3 Cu at 3.45 to 3.55 Å. At a charge of 0, with one unpaired electron and 80% of the atoms' spin on one Zr, it has 7 Se at 2.80 to 3.46 Å and 3 Cu at 3.28 to 3.51 Å, where La had 7 Se at 2.98 to 3.27 Å and 3 Cu at 3.45 to 3.55 Å.", "With self-interaction taken out, the study in r²SCAN traps an electron 0.38 eV from the conduction-band bottom, at a charge of 0. Methods can differ by half an eV or more on such a carrier, even on one structure."]}, "run_times": {"this_property": ["Our DFT code, r²SCAN single point (16 atoms, 36 k-points): 19 s on 4 vCPUs (AMD EPYC).", "Our DFT code, HSE06 single point with band energies (16 atoms, 40 k-points, bands at 1 k-point): 4.7 min on 16 vCPUs (AMD EPYC).", "Our DFT code, r²SCAN single point with band energies (16 atoms, 60 k-points, bands at 4 k-points): 26 s on 4 vCPUs (AMD EPYC).", "Our DFT code, r²SCAN DFPT Γ-point phonons, permittivity and Born charges with their ground state (16 atoms, 60 k-points, further k-points of its own for the field's response): 4.2 min on 16 vCPUs (AMD EPYC).", "pydefect, finite-size charge corrections, 18 runs: 2 to 3 s each on 4 vCPUs, summing to 45 s.", "Our DFT code, HSE06 single point of the perfect supercell for the step to the valence-band top (48 atoms, 1 k-point): 42 s on 16 vCPUs (Intel Xeon).", "Our DFT code, HSE06 single point with band edges for the step to the valence-band top (16 atoms, 64 k-points): 80 s on 16 vCPUs (Intel Xeon).", "Its runs, timed or not, include those on the perfect crystal, and the semilocal search for the defect's structures."]}}